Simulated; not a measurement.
{"formula": "BaNiScS3", "space_group": "P-1", "property": "band gap and magnetic moments under pressure", "method": {"name": "r²SCAN, from cells of slightly less and more volume with the shape and atoms relaxed, at 0 K", "program": "dft", "known_error": "In our tests of r²SCAN on nine mostly stiff crystals without moments, the gap's dE/d ln V was on average 1.0 eV from the measured one and its dE/dP 7 meV per GPa, though a soft crystal's error per GPa can be many times that, and those tests say nothing of a magnet's slopes."}, "notes": ["The remaining notes are on the crystal's structure and ground state.", "r²SCAN's large moments can open a gap in a chalcogenide or pnictide of Fe, Co or Ni that is really a metal, as FeSe is, though a real gap may also be over twice as wide.", "r²SCAN can choose the wrong magnetic order, or give one to a crystal that really has none."], "structure": {"cell": {"a": 3.848, "b": 8.292, "c": 8.741, "alpha": 72.05, "beta": 89.72, "gamma": 89.7}, "sites": [["Ba", "2i", 0.2445, 0.2939, 0.2455], ["Ni", "2i", 0.2171, 0.422, 0.5843], ["Sc", "2i", 0.2471, 0.8236, 0.1563], ["S", "2i", 0.2519, 0.9611, 0.8438], ["S", "2i", 0.2532, 0.3829, 0.8598], ["S", "2i", 0.2661, 0.7144, 0.4628]], "relaxed_in": "r²SCAN", "starting_structure": "a calculated one from the Alexandria database"}, "values": {"gap_slope_with_pressure_meV_per_GPa": -20.2, "gap_slope_with_log_volume_eV": 1.24, "least_direct_gap_slope_with_log_volume_eV": 1.7, "log_moment_slope_with_log_volume": 0.49, "hydrostatic_bulk_modulus_GPa": 61.4}, "ground_state": {"method": "r²SCAN", "program": "dft", "energy_above_hull_meV_per_atom": 31, "band_gap_eV": 0.56, "magnetic_order": "antiferromagnetic"}, "notes_on_the_results": {"notes": ["With 2% less and more volume (steps of 0.02 in ln V), and the shape and atoms relaxed, in the same magnetic order, the pressure changes by +1.28 and −1.18 GPa, which is a bulk modulus of 61.4 GPa. Each 1% of volume changes a by 0.28%, b by 0.41% and c by 0.29%, and the angles too.", "The r²SCAN gap changes by −25 meV when squeezed and by +25 meV when stretched, so dE/d ln V is 1.24 eV and dE/dP is −20.2 meV per GPa.", "The least direct gap changes by −34 meV when squeezed and by +33 meV when stretched, so its dE/d ln V is 1.70 eV and its dE/dP is −27.7 meV per GPa.", "The integral of the spin density's size, which is 0.19 μB per atom, changes by −1.00% when squeezed and by +0.97% when stretched, so d ln m/d ln V is 0.49.", "The remaining notes are on the crystal's structure and ground state.", "The crystal's relaxation began in space group P2_1/m with 12 atoms in the primitive cell, and didn't keep that symmetry.", "Against the structure on which the magnetic orders were first compared, the lowest one's relaxation shifts atoms by up to 0.13 Å."]}, "run_times": {"this_property": ["r²SCAN relaxation in a fixed cell, 11 runs (24 atoms, 80 k-points, spin-polarised): from 87 s (4 steps) to 3.0 min (5 steps) on 16 vCPUs (Intel Xeon), summing to 25 min.", "r²SCAN single point with band energies, 3 runs (24 atoms, 80 k-points, bands at 56 k-points, spin-polarised): 69 s to 2.2 min each on 16 vCPUs (Intel Xeon), summing to 5.2 min.", "Together these used 8.0 vCPU-hours."]}}